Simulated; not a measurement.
{"formula": "Sr2Pt4As2P", "space_group": "I-4m2", "property": "Bader charges", "method": {"name": "r²SCAN, with Bader's analysis of the density", "program": "our DFT code", "known_error": "In our tests on over 100 crystals, our DFT code's and VASP's mean charges of an element differed by 0.01 e in the median, and by about 0.3 e at most, in perchlorates, where our DFT code's match a calculation with all the electrons."}, "notes": ["Sites are numbered by element in the order of the structure's list, and are given only where an element's atoms differ by 0.05 e or more.", "A Bader charge is not an oxidation state: in a salt it's usually smaller, and in an alloy it also counts how the atoms share the space.", "Our own script averages the atoms' charges, and gives any maximum of the density on a bond between two like atoms of a non-metal or metalloid to those atoms.", "Electrons between the atoms, as in an electride, count as an atom's unless the density has a maximum there.", "The values leave out spin–orbit coupling."], "caution": "The crystal's structure or ground state is in some doubt; see the notes after the results.", "values": {"mean_charges_e": {"Sr": 1.44, "Pt": -0.59, "As": -0.15, "P": -0.24}, "charges_of_unlike_sites_e": {"Pt1": -0.7, "Pt2": -0.47}, "mean_basin_volumes_Å3": {"Sr": 17.0, "Pt": 23.2, "As": 18.1, "P": 16.2}}, "structure": {"cell": {"a": 4.26, "c": 19.738}, "sites": [["Sr", "4e", 0, 0, 0.1308], ["Pt", "4e", 0, 0, 0.3001], ["Pt", "4f", 0, 0.5, 0.0004], ["As", "4e", 0, 0, 0.4251], ["P", "2c", 0, 0.5, 0.25]], "relaxed_in": "r²SCAN", "starting_structure": "a calculated one, made by putting other elements into a structure from the Materials Project or the Crystallography Open Database and relaxing it with the learned potential PET-OMat"}, "ground_state": {"method": "r²SCAN", "program": "our DFT code", "energy_above_hull_meV_per_atom": 21, "magnetic_order": "none", "kind_of_order_is_decided_in_this_method": false}, "notes_on_the_results": {"notes": ["The remaining notes are on the crystal's structure and ground state.", "The magnetic order is undecided, since the lowest states are too close to rank with confidence."]}, "run_times": {"this_property": ["Our DFT code, r²SCAN single point with Bader charges (9 atoms, 512 k-points): 34 s on 4 vCPUs (AMD EPYC)."]}}